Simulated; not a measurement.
{"formula": "Au2TeSe", "space_group": "Cm", "property": "optical response and colour of a metal", "method": {"name": "r²SCAN+rVV10", "program": "dft", "known_error": "In our tests on 21 metals, its reflectance near 633 nm missed the measured one by 4 percentage points in the median, but by 19 to 28 in copper, TiN and AuAl₂, and in an earlier test by 38 in VN."}, "notes": ["The spectrum is that of independent particles, without local fields or spin–orbit coupling. The free electrons' damping isn't calculated, but taken as 0.1 eV. The transitions between bands are smeared by 0.1 eV, and their lifetimes, which would smooth peaks and dips, are left out.", "A reflectance is a flat surface's at normal incidence, and the colour is that of its mirror reflection in daylight. They and ε are means over polarisations. The film is free-standing and has that mean ε, and the sunlight is AM1.5G. The sphere is far smaller than the wavelength, and a value for a range is a mean over photon energy.", "r²SCAN+rVV10 puts the filled d bands of Au too high, so any transitions from them begin too low, in a true metal by some tenths of an eV.", "The lowest plasmon is taken as the first energy at which ε₁ rises through zero with an ε₂ under 2, or under 5 if that zero is sharp. The strongest peak of energy loss can lie far higher. Over 8 eV ε₁ often grazes zero, so the plasmon can be many eV wide, and another zero could have counted. Its energy hasn't been tested against measurement."], "values": {"unscreened_plasma_energy_of_free_electrons_eV": 2.3, "least_unscreened_plasma_energy_over_polarisations_eV": 1.29, "polarisation_of_plasmon_and_onset": "in the direction in which the crystal conducts best", "lowest_plasmon_eV": 11.44, "interband_onset_eV": 0.79, "reflectance_percent": {"450 nm": 49, "550 nm": 50, "633 nm": 51, "650 nm": 51}, "permittivity_at_633_nm": {"ε1": 2.7, "ε2": 19}, "interband_ε2": {"0.5 eV": 0.0, "0.75 eV": 0.8, "1 eV": 12, "1.25 eV": 23, "1.5 eV": 24, "2 eV": 18, "3 eV": 5.6, "5 eV": 12}, "colour_CIELAB": {"L*": 76, "a*": 0, "b*": 2, "C*": 2}, "sunlight_absorbed_by_an_opaque_piece_percent": 53, "daylight_through_a_10_nm_film_percent": 29, "width_of_hyperbolic_range_eV": 0.03, "absorption_of_a_small_sphere_in_water_um2_per_um3": {"400 to 700 nm": 16, "700 to 1350 nm": 2.5}, "mean_interband_ε2_from_800_to_2500_nm": 12}, "structure": {"cell": {"a": 8.154, "b": 3.872, "c": 6.601, "beta": 108.27}, "sites": [["Au", "2a", 0, 0, 0], ["Au", "2a", 0.4998, 0, 0.4803], ["Te", "2a", 0.176, 0, 0.7325], ["Se", "2a", 0.8364, 0, 0.2561]], "relaxed_in": "r²SCAN+rVV10", "starting_structure": "a calculated one from the Open Quantum Materials Database"}, "ground_state": {"method": "r²SCAN+rVV10", "program": "dft", "energy_above_hull_meV_per_atom": 9, "magnetic_order": "none"}, "notes_on_the_results": {"notes": ["The free electrons' plasma energy is 2.30 eV (2.7 at 50° from c, 2.6 along b and 1.3 at 32° from a). The plasmon is given for light polarised in the direction in which the crystal conducts best. That polarisation's ε₁ first rises through zero at 0.51 eV, but with an ε₂ of 5.3 that is too damped to count as a plasmon. The lowest zero that is sharp, or has little loss, is the plasmon at 11.44 eV.", "Up to 8 eV, the mean ε₂ of the transitions between bands has local peaks of 26 at 1.6 eV and 14 at 4.8 eV. For light polarised in the direction in which the crystal conducts best, the ε₂ of the transitions between bands first reaches 1 at 0.79 eV. A clear window, in which it stays under 1 just above the plasmon, is looked for only where the plasmon lies under 5 eV.", "At 633 nm, by axis, ε is −11 + 27i along b, 5.0 + 20i at 37° from a and 14 + 8.5i at 19° from c. Depending on the polarisation, the reflectance runs from 34 to 67%, a contrast of 32 points by the unrounded values.", "Between 0.5 and 5 eV, a small sphere of it in water absorbs with its most prominent peak at 3.02 eV, where its cross-section for each volume is 35 μm² per μm³ and ε is −1.8 + 4.3i for the polarisation that absorbs most. By 5 eV that cross-section has risen further, to 44. The sphere's plasmon needs ε₁ near −3.5 and a small ε₂.", "From 1.71 eV to 3.28 eV, ε₁ is negative for one polarisation and positive for another, and that is the widest of several such stretches. But to count as hyperbolic it has to be larger in size than ε₂ in both, and no such range is 0.05 eV wide. Within that stretch it comes nearest at 2.72 eV, where ε is −6.3 + 7.1i along b and 9.8 + 4.0i at 28° from a."]}, "run_times": {"this_property": ["r²SCAN+rVV10 single point with independent-particle optics (4 atoms, 675 k-points, 65 bands, k·p interpolation between the k-points): 70 s on 4 vCPUs (AMD EPYC)."]}}